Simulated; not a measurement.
{"formula": "YBi2WO8", "space_group": "Cmmm", "property": "phonon spectrum", "method": {"name": "harmonic phonons by finite displacements in r²SCAN", "program": "Our DFT code for the forces and phonopy 4.13 for the interpolation, with our own scripts for the force constants and sums", "known_error": "In our tests of r²SCAN, 11 of 136 crystals with a measured structure had an imaginary mode, and in 7 crystals whose lowest mode was at 20i to 73i cm⁻¹, VASP's lay within 9 cm⁻¹ of it."}, "notes": ["The force constants are from frozen waves at 6 distinct wavevectors, on a superlattice that is at least 10 Å across.", "The electrons are smeared by 0.15 eV, which weakens any anomaly that comes from the Fermi surface.", "The zone's boundary is listed only where a wave doubles the cell.", "In a metal an imaginary mode can depend on the functional: in our test on a compound without moments, one of about 70i cm⁻¹ in r²SCAN was a real 75 in PBEsol.", "The k-points can move a metal's low modes far: in our tests a denser mesh raised one by half in one metal, and made a large imaginary one real in another.", "The dispersion's lines are in the reciprocal axes of the conventional cell, and run from Γ up to the wave that doubles the primitive cell. A point with * is interpolated, which is least sure for the lowest branches, and can make a real mode imaginary.", "A negative frequency is an imaginary one.", "Wavevectors q are in the reciprocal axes of the conventional cell.", "The vibrations are calculated without spin–orbit coupling, which can shift them with such heavy atoms."], "caution": "Some of these results are doubtful; see the notes after them.", "values": {"has_imaginary_modes": true, "most_imaginary_frequency_cm-1": -331, "most_imaginary_at": "q = (1/2, 1/2, 0)", "highest_frequency_cm-1": 794, "optical_frequencies_at_gamma_cm-1": [-62, -26, 67, 69, 86, 88, 114, 136, 150, 150, 175, 187, 198, 207, 234, 239, 259, 282, 293, 307, 340, 364, 376, 417, 421, 431, 473, 473, 473, 548, 567, 603, 775], "frequencies_at_zone_boundary_cm-1": {"q = (1/2, 1/2, 0)": [-331, 28, 36, 68, 72, 74, 80, 111, 113, 118, 125, 131, 137, 171, 192, 208, 212, 219, 235, 285, 289, 337, 345, 346, 347, 392, 401, 415, 451, 460, 498, 508, 522, 526, 567, 775], "q = (1/2, 1/2, 1/2)": [-297, -10, 31, 73, 89, 93, 101, 113, 117, 119, 137, 142, 144, 170, 180, 206, 207, 230, 232, 264, 284, 296, 344, 348, 362, 380, 413, 419, 449, 451, 467, 508, 534, 542, 566, 776], "q = (1, 0, 0)": [-47, 13, 32, 35, 58, 63, 87, 100, 109, 122, 162, 163, 169, 172, 183, 184, 208, 211, 232, 284, 307, 313, 322, 335, 364, 373, 376, 432, 434, 438, 460, 470, 482, 546, 577, 777], "q = (1, 0, 1/2)": [-40, 30, 48, 52, 83, 90, 94, 99, 118, 124, 155, 157, 158, 162, 209, 217, 225, 233, 234, 282, 282, 282, 284, 332, 347, 380, 396, 410, 447, 448, 468, 482, 507, 509, 579, 778], "q = (0, 0, 1/2)": [38, 43, 52, 60, 69, 87, 94, 95, 120, 129, 137, 149, 157, 178, 182, 184, 200, 201, 262, 266, 270, 272, 274, 337, 360, 385, 415, 426, 435, 440, 470, 511, 548, 556, 605, 774]}, "dispersion_cm-1": {"(ζ, 0, 0)": {"ζ = 0": [-62, -26, 0, 0, 0, 67, 69, 86, 88, 114, 136, 150, 150, 175, 187, 198, 207, 234, 239, 259, 282, 293, 307, 340, 364, 376, 417, 421, 431, 473, 473, 473, 548, 567, 603, 775], "ζ = 1/2*": [-69, 10, 47, 52, 63, 66, 72, 100, 111, 134, 152, 152, 167, 172, 185, 190, 219, 221, 241, 256, 272, 297, 343, 348, 368, 379, 395, 417, 437, 446, 463, 503, 506, 525, 593, 762], "ζ = 1": [-47, 13, 32, 35, 58, 63, 87, 100, 109, 122, 162, 163, 169, 172, 183, 184, 208, 211, 232, 284, 307, 313, 322, 335, 364, 373, 376, 432, 434, 438, 460, 470, 482, 546, 577, 777]}, "(0, ζ, 0)": {"ζ = 0": [-62, -26, 0, 0, 0, 67, 69, 86, 88, 114, 136, 150, 150, 175, 187, 198, 207, 234, 239, 259, 282, 293, 307, 340, 364, 376, 417, 421, 431, 473, 473, 473, 548, 567, 603, 775], "ζ = 1/2*": [-229, -60, -50, 16, 68, 76, 88, 90, 93, 103, 111, 128, 139, 173, 188, 189, 221, 236, 240, 259, 297, 301, 307, 325, 355, 395, 408, 414, 429, 460, 475, 478, 557, 567, 571, 794], "ζ = 7/12*": [-229, -59, -44, 24, 66, 74, 92, 94, 104, 106, 110, 128, 137, 172, 190, 192, 218, 235, 241, 256, 294, 304, 307, 335, 352, 395, 405, 415, 432, 460, 473, 479, 555, 555, 568, 792], "ζ = 1": [-47, 13, 32, 35, 58, 63, 87, 100, 109, 122, 162, 163, 169, 172, 183, 184, 208, 211, 232, 284, 307, 313, 322, 335, 364, 373, 376, 432, 434, 438, 460, 470, 482, 546, 577, 777]}, "(0, 0, ζ)": {"ζ = 0": [-62, -26, 0, 0, 0, 67, 69, 86, 88, 114, 136, 150, 150, 175, 187, 198, 207, 234, 239, 259, 282, 293, 307, 340, 364, 376, 417, 421, 431, 473, 473, 473, 548, 567, 603, 775], "ζ = 1/4*": [-32, 26, 33, 49, 65, 75, 79, 83, 109, 119, 130, 152, 163, 172, 175, 190, 206, 220, 253, 261, 276, 283, 291, 360, 362, 370, 396, 427, 439, 457, 472, 495, 548, 563, 604, 774], "ζ = 1/2": [38, 43, 52, 60, 69, 87, 94, 95, 120, 129, 137, 149, 157, 178, 182, 184, 200, 201, 262, 266, 270, 272, 274, 337, 360, 385, 415, 426, 435, 440, 470, 511, 548, 556, 605, 774]}}, "density_of_states": {"bin_width_cm-1": 40, "percent_of_modes": [2, 8, 11, 9, 8, 8, 5, 5, 6, 6, 5, 8, 4, 4, 3, 0, 0, 0, 0, 3], "percent_imaginary": 5.0}, "mean_frequency_cm-1": null, "zero_point_energy_meV_per_atom": null, "vibrational_entropy_J_per_K_mol_atoms": null, "isochoric_heat_capacity_J_per_K_mol_atoms": null}, "structure": {"cell": {"a": 7.175, "b": 7.209, "c": 6.746}, "sites": [["Y", "2a", 0, 0, 0], ["Bi", "4l", 0, 0.5, 0.2543], ["W", "2d", 0, 0, 0.5], ["O", "4i", 0, 0.3106, 0], ["O", "4j", 0, 0.2642, 0.5], ["O", "8o", 0.1793, 0, 0.2845]], "relaxed_in": "r²SCAN", "starting_structure": "a calculated one from the Alexandria database"}, "ground_state": {"method": "r²SCAN", "program": "our DFT code", "energy_above_hull_meV_per_atom": 144, "magnetic_order": "none"}, "notes_on_the_results": {"notes": ["The imaginary modes weren't calculated again with more k-points, although too few can make one where the bands are steep.", "There are imaginary modes at 5 of the 6 wavevectors that were calculated. The lowest calculated mode is 331i cm⁻¹ at q = (1/2, 1/2, 0). It has 94% of its kinetic energy on O, and moves the atoms mostly along b. O moves furthest. So the crystal, as calculated, would distort at 0 K.", "The sums over the modes don't count as values, since they need every mode to be real. With every imaginary mode, which is 5.0% of all, taken as a real one of the same size, the sums over the zone give a mean frequency of 274 cm⁻¹, a zero-point energy of 51.0 meV per atom, and at 298 K an entropy of 27.1 and a heat capacity of 20.9 J/(K·mol of atoms). The lowest gap in the spectrum runs from 605 to 762 cm⁻¹.", "It's calculated as a metal, without LO–TO splitting, so if the real crystal has a gap, the top of each band of modes may be too low.", "The remaining notes are on the crystal's structure and ground state.", "The ground state's Fermi level lies about 0.4 eV below a gap of about 1.5 eV, with 1 hole between them for every 12 atoms."]}, "run_times": {"this_property": ["Our DFT code, r²SCAN single point (12 atoms, 432 k-points): 65 s on 4 vCPUs (Intel Xeon).", "Our DFT code, r²SCAN single point, 54 runs: from 11 s (12 atoms, 432 k-points) to 1.9 min (24 atoms, 216 k-points) on 16 vCPUs, summing to 51 min.", "phonopy, phonon spectrum and thermal properties from given force constants (12 atoms): 2 s on 4 vCPUs (AMD EPYC).", "phonopy, phonon density of states from given force constants (12 atoms): 2 s on 4 vCPUs (AMD EPYC).", "phonopy, phonon dispersion from given force constants (12 atoms): 2 s on 4 vCPUs (AMD EPYC).", "Together these used 14 vCPU-hours."]}}